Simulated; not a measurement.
{"formula": "C10H14MnN8O2", "space_group": "P-1", "property": "refractive index and optical absorption", "method": {"name": "r²SCAN+rVV10 by independent particles, moved to HSE06's gap, without excitons, local fields, phonons or spin–orbit coupling", "program": "dft", "known_error": "We have no test on magnets, and in our tests on 54 other crystals with direct gaps over 1.2 eV, it missed the refractive index measured below the gap by 3% on average."}, "notes": ["In a magnet one shift for all transitions is crude, and those within an ion's own shell, which colour many such crystals, are missing. Local fields would lower the index and the absorption most for light polarised perpendicular to its chains.", "The onsets share the error of HSE06's gap. We have no test on such salts of divalent manganese, and in our tests on ten ionic halides without moments, to which it gave 4 to 6 eV, HSE06 was 1.1 to 2.6 eV narrower than the measured band gap.", "The remaining notes are on the crystal's structure and ground state.", "Without a U, the gap in r²SCAN+rVV10 of a compound with moments on an open d shell can be several times too narrow.", "r²SCAN+rVV10 can choose the wrong magnetic order, or give one to a crystal that really has none."], "structure": {"cell": {"a": 6.258, "b": 7.392, "c": 8.09, "alpha": 99.92, "beta": 104.8, "gamma": 103.12}, "sites": [["Mn", "1a", 0, 0, 0], ["C", "2i", 0.1485, 0.8062, 0.535], ["C", "2i", 0.2075, 0.634, 0.9068], ["C", "2i", 0.2476, 0.3314, 0.871], ["C", "2i", 0.423, 0.6853, 0.4059], ["C", "2i", 0.453, 0.1246, 0.2914], ["O", "2i", 0.2485, 0.1277, 0.2636], ["N", "2i", 0.1607, 0.771, 0.964], ["N", "2i", 0.2365, 0.1774, 0.8934], ["N", "2i", 0.2684, 0.4946, 0.8317], ["N", "2i", 0.3816, 0.7931, 0.5564], ["H", "2i", 0.0295, 0.6635, 0.5077], ["H", "2i", 0.0955, 0.8698, 0.4245], ["H", "2i", 0.1421, 0.8947, 0.6546], ["H", "2i", 0.3233, 0.5347, 0.3735], ["H", "2i", 0.3945, 0.3044, 0.5627], ["H", "2i", 0.3696, 0.7431, 0.2914], ["H", "2i", 0.5103, 0.0497, 0.1891]], "relaxed_in": "r²SCAN+rVV10", "starting_structure": "a measured one from the Crystallography Open Database"}, "values": {"refractive_index_at_long_wavelengths": 1.66, "electronic_permittivity": 2.76, "refractive_index_at_589_nm": 1.68, "refractive_index_at_589_nm_by_polarisation": {"at 19° from c": 1.56, "at 41° from a": 1.62, "at 13° from b": 1.86}, "birefringence_at_long_wavelengths": 0.272, "birefringence_at_589_nm": 0.292, "abbe_number": 43, "onset_of_direct_absorption_at_1_per_μm_eV": 5.31, "onset_above_band_gap_eV": 0.08, "onset_of_direct_absorption_at_10_per_μm_eV": 6.47, "direct_absorption_at_589_nm_per_μm": 0, "efficiency_of_an_ideal_solar_cell_0.5_μm_thick_by_direct_absorption_percent": 0.0}, "ground_state": {"method": "r²SCAN+rVV10", "program": "dft", "energy_above_hull_meV_per_atom": 222, "magnetic_order": "antiferromagnetic"}, "notes_on_the_results": {"notes": ["Every transition is moved up by 1.91 eV, which makes the least direct gap 5.24 eV, as in HSE06. That is also its band gap, to within 0.02 eV.", "The transition across r²SCAN+rVV10's least direct gap is forbidden or nearly so: its Kane energy 2|p|²/m is under 0.01 eV. The first transition at that point whose mean Kane energy is 1 eV or more lies 1.37 eV higher.", "Some polarisation reaches 1 per μm at 5.29 eV, and at 6.39 eV all of them do, a spread of 1.10 eV. The first polarisation lies at 22° from b and the last at 38° from c, 74° apart. In between, the strongest absorption falls back to 0.44 per μm, at 5.56 eV.", "Up to 12 eV, the mean ε₂, smoothed, has peaks of 0.27 at 5.4 eV, 3.5 at 8.0 eV and 1.8 at 11.3 eV.", "The mean indices, the absorption, its onsets and the efficiency are from n and k averaged over the three principal polarisations, whose permittivities are the eigenvalues of the complex tensor. The electronic permittivity is the mean of those eigenvalues in the static limit, and so needn't be the mean index squared.", "The remaining notes are on the crystal's structure and ground state.", "Its volume ends 7% smaller than in the measured structure from which it began. The calculation leaves out thermal and zero-point expansion."]}, "run_times": {"this_property": ["HSE06 single point with band energies (70 atoms, 12 k-points, bands at 6 k-points, spin-polarised): 78 s on 32 vCPUs (AMD EPYC).", "r²SCAN+rVV10 single point with independent-particle optics, 2 runs (70 atoms, 72 k-points, spin-polarised): 3.0 min (1 k-point for the optics, 107 empty bands) and 81 min (177 empty bands) on 16 vCPUs (AMD EPYC).", "Together these used 23 vCPU-hours."]}}